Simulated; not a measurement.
{"formula": "MgCdCr4O8", "space_group": "F-43m", "property": "band gap", "method": {"name": "HSE06, without phonons or spin–orbit coupling", "program": "dft", "known_error": "In our tests on 44 magnetic insulators of 3d metals, HSE06 missed the measured gap, mostly an edge of absorption, by 0.7 eV on average, and was usually too wide."}, "notes": ["Whether the gap is direct is judged in the zone of the magnetic cell, which is twice as large as the crystal's primitive cell and folds its bands.", "Excitations within a partly filled d shell can absorb light far below this gap.", "The remaining notes are on the crystal's structure and ground state.", "r²SCAN+U can choose the wrong magnetic order, or give one to a crystal that really has none."], "caution": "The crystal's structure or ground state is in some doubt; see the notes after the results.", "structure": {"cell": {"a": 8.493}, "sites": [["Mg", "4a", 0, 0, 0], ["Cd", "4c", 0.25, 0.25, 0.25], ["Cr", "16e", 0.6257, 0.6257, 0.6257], ["O", "16e", 0.3935, 0.3935, 0.3935], ["O", "16e", 0.8637, 0.8637, 0.8637]], "relaxed_in": "r²SCAN+U (U = 1 eV on Cr)", "starting_structure": "a calculated one, made by putting other elements into a structure from the Materials Project or the Crystallography Open Database and relaxing it with the learned potential PET-OMat"}, "values": {"band_gap_eV": 4.34, "gap_type": "direct", "least_direct_gap_eV": 4.34, "sizes_of_the_largest_moments_within_atomic_spheres_μB": {"Cr": 2.47}}, "ground_state": {"method": "r²SCAN+U", "program": "dft", "energy_above_hull_meV_per_atom": 12, "band_gap_eV": 2.88, "magnetic_order": "antiferromagnetic"}, "notes_on_the_results": {"notes": ["The remaining notes are on the crystal's structure and ground state.", "In its magnetic order, a distortion strains the crystal by up to 0.4% and shifts atoms by up to 0.01 Å, which is averaged out in the structure that is given."]}, "run_times": {"this_property": ["HSE06 single point with band energies (28 atoms, 32 k-points, bands at 1 k-point, spin-polarised): 1.9 min on 16 vCPUs (Intel Xeon)."]}}